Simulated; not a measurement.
{"formula": "CsHoS2", "space_group": "R-3m", "property": "lattice thermal conductivity", "of": {"temperature_K": 300}, "method": {"name": "the phonons' Boltzmann equation with three-phonon, four-phonon and isotope scattering, and wave-like tunnelling between branches, on forces from r²SCAN+rVV10", "program": "Our DFT code, phono3py 4.13 and FourPhonon 1.3, with our own scripts for the force constants", "known_error": "In our test of r²SCAN near 300 K on 44 crystals that are bonded in three dimensions, it lay typically 13% above single crystals' measured values and 50% above polycrystals', and one in ten was off by a factor of 2."}, "notes": ["The crystal is taken as perfectly ordered, and any mixing of its elements on one kind of site, as in a solid solution, would usually lower the conductivity, and greatly if their masses differ widely.", "The conductivity is a mean over directions, for the perfect lattice as it is at 0 K, whether or not that survives to this temperature.", "The force constants were fitted to the forces in 108 randomly displaced supercells, with Born charges found by perturbation theory in our DFT code with r²SCAN.", "The strongest bonds set the cubic forces' share, which says little of a loosely held atom.", "The carriers' medians are weighted by the heat that each mode carries, and that of the free path needn't be the product of the other two. These medians follow whichever modes still carry the heat, so more scattering can raise them.", "Branches are counted from the lowest at each wavevector.", "The phonons' mesh has 3,969 wavevectors, and a listed mode's share of the heat is that of all its equivalent wavevectors together. The modes nearest Γ also stand for the longer waves that the mesh misses, so their shares, and those of the lowest frequencies, depend on the mesh.", "Tunnelling between branches is in the conductivity, and is left out of the shares of the heat and of the medians.", "The grains' walls are taken to scatter every phonon. The values by axis within one grain have the bulk crystal's tunnelling.", "The 4f levels of Ho, which scatter phonons and hold heat in a real crystal, are left out.", "Wavevectors q are in the reciprocal axes of the conventional cell.", "Our tests of these vibrations against measurement had no crystal with a partly filled 4f shell in the core.", "The remaining notes are on the crystal's structure and ground state.", "Ho is calculated as trivalent, with its 4f electrons held in the core, so their moment and levels are left out. Its PAW file is pslibrary's, regenerated with an added f projector that was set by agreement with VASP.", "The gap in r²SCAN+rVV10 is usually too narrow, but the 4f levels that are left out, above all Pr's and Tb's, can really lie inside a wide gap, and make the real one narrower still."], "caution": "Some of these results are doubtful; see the notes after them.", "structure": {"cell": {"a": 4.032, "c": 24.042}, "sites": [["Cs", "3a", 0, 0, 0], ["Ho", "3b", 0, 0, 0.5], ["S", "6c", 0, 0, 0.2274]], "relaxed_in": "r²SCAN+rVV10", "starting_structure": "a calculated one from the Materials Project"}, "values": {"conductivity_W_per_m_K": 4.1, "conductivity_by_axis_W_per_m_K": {"a": 4.7, "b": 4.7, "c": 3.0}, "isotopically_pure_conductivity_W_per_m_K": 4.1, "conductivity_in_100_nm_grains_W_per_m_K": 2.9, "conductivity_by_axis_within_one_100_nm_grain_W_per_m_K": {"a": 3.4, "b": 3.4, "c": 1.8}, "frequency_below_which_heat_is_carried_in_100_nm_grains_cm-1": {"50%": 59, "90%": 115}, "percent_of_heat_by_the_lowest_three_branches_in_100_nm_grains": 56, "lattice_thermal_diffusivity_mm2_per_s": 3.0, "isochoric_heat_capacity_MJ_per_m3_K": 1.39, "heat_carriers": {"median_free_path_nm": 28, "median_speed_km_per_s": 1.9, "median_lifetime_ps": 13, "percent_of_heat_capacity_that_carries_half_the_heat": 2.8}, "frequency_below_which_heat_is_carried_cm-1": {"50%": 50, "90%": 107}, "percent_of_heat_by_frequency_cm-1": {"0 to 20": 14, "20 to 40": 23, "40 to 60": 24, "60 to 80": 14, "80 to 100": 12, "100 to 120": 7, "120 to 140": 1, "140 to 160": 0, "160 to 180": 0, "180 to 200": 1, "over 200": 4}, "percent_of_heat_by_branch": {"1": 25, "2": 21, "3": 19, "4": 5, "5": 18, "6": 7, "7 to 12": 5}, "modes_that_carry_the_most_heat": [{"branch": 3, "at": "q = (1/21, 0, 0)", "equivalent_wavevectors": 6, "frequency_cm-1": 19, "speed_km_per_s": 4.2, "lifetime_ps": 73, "percent_of_heat": 3.2}, {"branch": 1, "at": "q = (0, 1/21, 1/3)", "equivalent_wavevectors": 6, "frequency_cm-1": 16, "speed_km_per_s": 2.6, "lifetime_ps": 150, "percent_of_heat": 2.3}, {"branch": 2, "at": "q = (1/21, 0, 1/3)", "equivalent_wavevectors": 6, "frequency_cm-1": 16, "speed_km_per_s": 2.5, "lifetime_ps": 150, "percent_of_heat": 2.2}, {"branch": 3, "at": "q = (0, 0, 1/3)", "equivalent_wavevectors": 2, "frequency_cm-1": 20, "speed_km_per_s": 4.2, "lifetime_ps": 110, "percent_of_heat": 1.9}, {"branch": 2, "at": "q = (1/21, 0, 0)", "equivalent_wavevectors": 6, "frequency_cm-1": 11, "speed_km_per_s": 2.5, "lifetime_ps": 87, "percent_of_heat": 1.4}, {"branch": 1, "at": "q = (1/21, 0, 1/3)", "equivalent_wavevectors": 6, "frequency_cm-1": 13, "speed_km_per_s": 1.9, "lifetime_ps": 150, "percent_of_heat": 1.3}, {"branch": 3, "at": "q = (0, 1/21, 1/3)", "equivalent_wavevectors": 6, "frequency_cm-1": 25, "speed_km_per_s": 3.8, "lifetime_ps": 38, "percent_of_heat": 1.3}, {"branch": 1, "at": "q = (1/21, 1/21, 1/3)", "equivalent_wavevectors": 12, "frequency_cm-1": 21, "speed_km_per_s": 2.5, "lifetime_ps": 43, "percent_of_heat": 1.0}], "heat_capacity_weighted_anharmonic_linewidth_percent_of_frequency": 1.7, "cubic_forces_at_classical_thermal_displacements_percent_of_harmonic": 20, "four_phonon_percent_of_heat_carrying_phonons_scattering": 14, "tunnelling_percent_of_conductivity": 1}, "ground_state": {"method": "r²SCAN+rVV10", "program": "our DFT code", "energy_above_hull_meV_per_atom": 0, "magnetic_order_without_4f_moments": "none"}, "notes_on_the_results": {"notes": ["The conductivity would be 23% higher without four-phonon scattering, and 6% lower in the relaxation-time approximation.", "Our own correction for the longest sound waves, which phono3py's mesh samples poorly, gives 7% of the conductivity.", "By the fitted force constants, the lowest optical mode at Γ is 59 cm⁻¹, moving the atoms mostly perpendicular to c, with 62% of its kinetic energy on Cs and 33% on Ho; and the lowest mode of the waves that double the cell, at q = (0, 0, 3/2), is 38 cm⁻¹, moving the atoms mostly perpendicular to c, with 79% of its kinetic energy on Ho and 21% on S. Under 40 cm⁻¹ the fit can be off by tens of cm⁻¹, and can hide a weak instability.", "A separate calculation of its harmonic spectrum, by frozen waves, found no imaginary mode at its own wavevectors."]}, "run_times": {"this_property": ["Drawing of randomly displaced supercells: 1 s on 4 vCPUs (AMD EPYC).", "Our DFT code, r²SCAN+rVV10 single point, 46 runs: from 6 s (24 atoms, 12 k-points) to 24 s (28 atoms, 12 k-points) on 16 vCPUs, summing to 9.9 min.", "Our DFT code, r²SCAN+rVV10 single point, 66 runs: from 11 s (16 atoms, 2×2×2 k-mesh) to 30 s (28 atoms, 8 k-points) on 4 vCPUs (AMD EPYC), summing to 20 min.", "Our DFT code, r²SCAN DFPT permittivity and Born charges with their ground state (4 atoms, 100 k-points, 240-point k-mesh for the field's response in a reduced basis, 1,400-point k-mesh for the sum of the electric susceptibility): 1.8 min on 4 vCPUs (AMD EPYC).", "phono3py and FourPhonon, phonon Boltzmann transport with three-phonon scattering and randomly sampled four-phonon processes, after a fit of force constants to given forces (4 atoms, 3,969 three-phonon q-points): 5.5 min on 16 vCPUs (AMD EPYC).", "Together these used 5.6 vCPU-hours."]}}